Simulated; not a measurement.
{"formula": "TaO2", "space_group": "I4_1/a", "property": "point defect", "of": {"defect": "O vacancy", "site": ["O", "16f", 0.1099, 0.3844, 0.4852]}, "method": {"name": "r²SCAN supercell at one k-point, searched from several starting structures in PBEsol, corrected for its size, and set against HSE06's band edges", "program": "VASP 6.6.1, with our DFT code for the band edges and the permittivity, and pydefect 0.10.1 for the correction", "known_error": "Seven anion vacancies' levels were 0.6 eV from measured ones on average; formation energies were 0.5 eV off for Schottky and Frenkel pairs, nearly all in halides, and a like calculation of neutral oxygen vacancies was 0.8 eV off."}, "notes": ["The band edges are HSE06's, by our DFT code, 1.1 eV apart. Aligned by the mean electrostatic potential, HSE06's valence-band top lies 0.38 eV below r²SCAN's, and its conduction-band bottom 0.31 eV above r²SCAN's, whose gap is 0.44 eV with the supercell's settings. These values leave out spin–orbit coupling, which narrows the ground state's gap by 0.04 eV. Unless it is said below, a deep level stays put while those edges move, so its depth changes by that edge's shift."], "caution": "Some of these results are doubtful; see the notes after them.", "structure": {"origin_choice": 2, "cell": {"a": 9.696, "c": 5.95}, "sites": [["Ta", "16f", 0.0107, 0.0064, 0.2749], ["O", "16f", 0.102, 0.4019, 0.0077], ["O", "16f", 0.1099, 0.3844, 0.4852]], "relaxed_in": "r²SCAN", "starting_structure": "a guess, made by putting other elements into another crystal's structure, and relaxing or resizing it with learned potentials"}, "values": {"stable_charges": null, "transition_levels": null, "formation_energy_with_fermi_level_at_valence_band_top_eV": null, "formation_energy_with_fermi_level_in_mid_gap_eV": null}, "ground_state": {"method": "r²SCAN", "program": "our DFT code", "energy_above_hull_meV_per_atom": 40, "magnetic_order": "none"}, "notes_on_the_results": {"notes": ["The perfect crystal gains by a distortion that a defect or a carrier set off in another calculation, so it is probably unstable at 0 K, and these numbers are for the undistorted form.", "Charges from +2 to −2 were calculated, in a supercell of 72 atoms whose images lie 9.7 Å apart. There, at one mean-value k-point, away from Γ, VASP relaxed 13 defect structures with PBEsol, and then, with r²SCAN, the best at each charge that the defect held. A relaxation stops, often at its first step in the second functional, once it is predicted to gain under 4 meV more in the first or 8 meV in the second, and that gain is counted. One that runs out of steps may have up to 50 meV left. The size correction (after Kumagai and Oba) uses a static permittivity of 19 to 29 by axis. Of two sites it is on the one that is lowest at a charge of 0, by 0.03 eV in PBEsol. Its other charges were started only there, and on another site its levels may differ.", "The defect's levels aren't settled, since at a charge of +1 the whole cell rearranged. Started from the same rearrangement, the perfect supercell gains nothing that matters in PBEsol, so the rearrangement is the defect's own, and reaches too far for this cell.", "The study goes on without counting those runs of the defect, so none of the numbers below is settled. That leaves no calculated state at a charge of +1, though one there may be stable. It may lie far lower, so any formation energy below may be far too high, and any charge beyond those that were calculated is a guess. As the Fermi level rises through the gap, the defect's charge goes from +2 to +1, then −2. (+2/+1) isn't settled: at a charge of +1, a state that holds its electron may be missing. (+1/−2) isn't settled: at a charge of +1, a state that holds its electron may be missing. The charge of −2 may not be stable at all, since the state at a charge of 0 may lie lower.", "At a charge of +2, its 3 nearest Ta (at first 2.01 to 2.09 Å away) move by 0.2 to 0.4 Å inwards. At a charge of −2, its 3 nearest Ta (at first 2.01 to 2.09 Å away) move about 0.2 Å inwards.", "Formation energy, not settled: −0.42 eV with the Fermi level in mid-gap (−1.54 eV at the valence-band top and 0.54 eV at the conduction-band bottom), under the conditions of growth that favour the defect most, with a chemical potential, counted from the element at 0 K, of −4.28 eV for O, in equilibrium with solid Ta₄O₅ (structure by analogy) and solid Ta₂O₅ (structure by analogy). Where the energy is below zero, the defect would form until it had moved the Fermi level. These energies put the crystal 40 meV per atom above its competing phases of other formulas, so it is taken as level with them, which narrows the chemical potentials' range or fixes them.", "At a charge of +1 at least one starting structure didn't settle, or rearranged the whole cell, and is left out.", "These further numbers aren't settled. A state at a charge of −1 isn't counted, since a carrier might trap itself more deeply. If it is counted, then by r²SCAN's own states, at +2, 0, −1 and −2, the metastable (−1/−2) lies 0.02 eV above the valence-band top, and (+2/−2) lies 0.04 eV below the conduction-band bottom. With a calculated band mass of 0.63 free-electron masses, a hydrogen-like model would bind the electron at a charge of +1 by roughly 0.053 eV.", "The remaining notes are on the crystal's structure and ground state.", "In r²SCAN, a gap as narrow as this crystal's is often half the real one, or less."]}, "run_times": {"this_property": ["Our DFT code, r²SCAN single point (24 atoms, 32 k-points): 8 s on 4 vCPUs (AMD EPYC).", "Our DFT code, HSE06 single point with band energies (24 atoms, 81 k-points, bands at 2 k-points): 2.7 min on 16 vCPUs (AMD EPYC).", "Our DFT code, r²SCAN single point with band energies (24 atoms, 81 k-points, bands at 4 k-points): 11 s on 4 vCPUs (AMD EPYC).", "Our DFT code, r²SCAN DFPT Γ-point phonons, permittivity and Born charges with their ground state (24 atoms, 160 k-points, further k-points of its own for the field's response): 2.2 min on 16 vCPUs (AMD EPYC).", "pydefect, finite-size charge corrections, 13 runs: 2 to 3 s each on 4 vCPUs (AMD EPYC), summing to 33 s.", "Its runs, timed or not, include those on the perfect crystal, and any on an element, but not those behind its hull of competing phases."]}}